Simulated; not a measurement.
{"formula": "ScMnNiP2", "space_group": "I-4m2", "property": "magnetocrystalline anisotropy and orbital moments", "method": {"name": "r²SCAN with spin–orbit coupling, in the projected form, by second variation, summed by tetrahedra", "program": "dft", "known_error": "On 20 ferromagnetic metals in our tests, given their measured structures and orders, it had the measured easy direction for 16 and the anisotropy constant within a factor of two for 10, but another order can reverse its sign. r²SCAN has no unique form for spins that can tilt. On 60 random magnets with small cells, in the DFT code but with smearing, older PAW data and coarser k-meshes, the spin–orbit part in its multicollinear form, which we trust less, differed from the projected form's by a median of 21%, and had the other sign for 6. In the projected form, second variation came within 10% of self-consistent runs for 56 of the 58 of those that had both."}, "notes": ["The anisotropy is for 0 K, and includes the dipolar energy. We haven't tested the orbital moments against measurements.", "The remaining notes are on the crystal's structure and ground state.", "r²SCAN can give a metal moments that are too large, or that the real one lacks, and can choose the wrong order."], "caution": "The crystal's structure or ground state is in some doubt; see the notes after the results.", "values": {"anisotropy_constant_MJ_per_m3": -0.83, "anisotropy_energy_meV_per_magnetic_atom": -0.35, "easy_plane_at_right_angles_to": "c", "direction_is_clear_of_the_k_point_error": true, "orbital_moments_μB": {"spins along c": {"Mn": 0.01, "Ni": 0.012}, "spins along a": {"Mn": 0.011, "Ni": 0.003}}}, "structure": {"cell": {"a": 3.74, "c": 9.685}, "sites": [["Sc", "2a", 0, 0, 0], ["Mn", "2c", 0, 0.5, 0.25], ["Ni", "2d", 0, 0.5, 0.75], ["P", "4e", 0, 0, 0.3844]], "relaxed_in": "r²SCAN", "starting_structure": "a calculated one from the Alexandria database"}, "ground_state": {"method": "r²SCAN", "program": "dft", "energy_above_hull_meV_per_atom": 170, "magnetic_order": "antiferromagnetic"}, "notes_on_the_results": {"notes": ["In the calculated order, spins are parallel out to 5.29 Å, and opposed in all of the Mn–Mn pairs at 5.52 Å and in none at 7.48 Å. The real crystal's pattern can be another.", "Spin–orbit coupling is added to the collinear state by second variation. In r²SCAN the spin moments within atomic spheres are Mn ±2.69, Ni ±0.16 μB.", "The spins lie in the plane at right angles to c. Along c they cost 0.350 meV per magnetic atom more, so K = −0.83 MJ/m³, to within about 0.03 from the k-points and how they are summed.", "In meV per magnetic atom, the energy along a less that along c is made of −0.285 from spin–orbit coupling in second variation with smearing, −0.002 from removing the smearing and −0.064 from the dipolar fields between the atoms (without a sample's shape). Half the change in each element's spin–orbit energy is Sc −0.003, Mn −0.160, Ni −0.118, P −0.003. That splits what two elements cause together equally between them, and would add up to the first part if second order were exact.", "Orbital moments are means over a site's atoms, projected on orthogonalised (Löwdin) atomic orbitals, in second variation, and positive where parallel to the atom's spin.", "The dipolar part is summed over the spin density of the run without spin–orbit coupling. It leaves out each atom's field on itself, taking an atom to be all the points that lie nearest to it. With touching spheres as the atoms, it would be −0.065 meV per magnetic atom, in place of −0.064.", "In its projected form, r²SCAN sees the spin density only along the direction that is being tested, so a tilt of the spins away from that direction has no exchange field.", "The finest k-mesh has 2,304 points. The directions' energies are summed on it by tetrahedra, which have no smearing but converge more slowly with the k-mesh. The density, the spin and orbital moments and the elements' shares have a Gaussian smearing of 0.1 eV. The PAW data and the cutoff, of 528 eV, are the defaults of the DFT code.", "The remaining notes are on the crystal's structure and ground state.", "Against the structure on which the magnetic orders were first compared, the lowest one's relaxation strains the crystal by up to 1.6%."]}, "run_times": {"this_property": ["r²SCAN single point (10 atoms, 288 k-points, spin-polarised): 68 s on 4 vCPUs (Intel Xeon).", "NumPy and SciPy, dipolar sum over the spin density: 11 s on 4 vCPUs (Intel Xeon).", "r²SCAN single point with force-theorem magnetic anisotropy, continued from the converged state (10 atoms, 288 k-points, 2,304-point k-mesh for the non-self-consistent bands, spin-polarised): 7.9 min on 4 vCPUs (Intel Xeon).", "Together these used 37 vCPU-minutes."]}}